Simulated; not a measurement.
{"formula": "Na2Sm2PaS6", "space_group": "C2/m", "property": "effective masses", "method": {"name": "r²SCAN+rVV10 without spin–orbit coupling or phonons, as the bare bands' conductivity masses, averaged over each edge's carriers at 300 K", "program": "Our DFT code and BoltzTraP2 26.3.1", "known_error": "We have no test on magnets or on bands as narrow as its holes', whose masses depend strongly on the functional, and whose real carriers often hop as small polarons."}, "notes": ["A carrier's mass is the harmonic mean over directions.", "The distance to the next band is the least at one k-point, among the states within 0.1 eV of the edge.", "A density-of-states mass is that of one band with both spins which would hold as many carriers.", "Real 4f levels, which are left out, can lie within the gap, and then take the place of a band edge.", "The moments are held in their order, which a real crystal may have lost at 300 K. Another order, even of nearly the same energy, can halve or double a heavy mass.", "Values are capped at 50 mₑ. A heavier mass is only rough, and the interpolation's noise can make it far too light.", "In reality an actinide's 5f bands are much changed by spin–orbit coupling and by correlation, which are left out, so the figures for any edge that is made of them are only a rough guide.", "Coordinates of k are in the reciprocal axes of the conventional cell.", "The remaining notes are on the crystal's structure and ground state.", "Few compounds of Pa have been made, so a missing competing phase is likelier than usual.", "Sm is calculated as trivalent, with its 4f electrons held in the core, so their moment and levels are left out. Its PAW file is pslibrary's, regenerated with an added f projector that was set by agreement with VASP.", "Sm's empty 4f level may really lie below the conduction band, and narrow the gap.", "A partly filled 5f shell has several states in r²SCAN, and a calculation can end in one that is up to 0.1 eV per atom above the lowest, with another gap and another ranking of the magnetic orders.", "r²SCAN puts the filled 5f levels of protactinium too high and the empty ones too low, so the real gap may be much wider than r²SCAN's.", "The ground state's values with spin–orbit coupling are our DFT code's without it, plus the changes that VASP finds in r²SCAN, since our DFT code can't add it with our PAW files that hold 4f electrons in the core.", "r²SCAN+rVV10 can choose the wrong magnetic order, or give one to a crystal that really has none."], "caution": "Some of these results are doubtful; see the notes after them.", "structure": {"cell": {"a": 7.044, "b": 12.135, "c": 6.942, "beta": 109.72}, "sites": [["Na", "4g", 0, 0.1693, 0], ["Sm", "4h", 0, 0.335, 0.5], ["Pa", "2c", 0, 0, 0.5], ["S", "4i", 0.2452, 0, 0.2702], ["S", "8j", 0.2373, 0.1653, 0.7291]], "relaxed_in": "r²SCAN+rVV10", "starting_structure": "a calculated one from the Alexandria database"}, "values": {"electron_mass_mₑ": 0.93, "electron_masses_by_direction_mₑ": {"at 5° from the normal to the ab plane": 0.88, "at 5° from a": 0.96, "along b": 0.97}, "electron_density_of_states_mass_mₑ": 1.1, "effective_density_of_conduction_states_at_300_K_per_cm3": 2.9e+19, "conduction_bottom_at": "zone-boundary point k = (0, 1, 0)", "distance_to_the_next_conduction_band_of_its_spin_eV": 0.15, "distance_to_the_conduction_bottom_of_the_other_spin_eV": 0.09, "hole_mass_mₑ": 25, "hole_masses_by_direction_mₑ": {"at 7° from a": 15, "along b": 26, "at 7° from the normal to the ab plane": "over 50"}, "hole_density_of_states_mass_mₑ": 9.2, "effective_density_of_valence_states_at_300_K_per_cm3": 7e+20, "valence_top_at": "Γ", "distance_to_the_next_valence_band_of_its_spin_eV": 2.21, "distance_to_the_valence_top_of_the_other_spin_eV": 2.24}, "ground_state": {"method": "r²SCAN+rVV10", "program": "our DFT code", "energy_above_hull_meV_per_atom": 43, "magnetic_order_without_4f_moments": "ferromagnetic", "kind_of_order_is_decided_in_this_method": false}, "notes_on_the_results": {"notes": ["Holes, whose edge lies at Γ: 15.1 mₑ at 7° from a, 26.5 along b and 62 at 7° from the normal to the ab plane, with a harmonic mean of 25.0. Their density-of-states mass, that of one band with both spins which would hold as many carriers as all their valleys do, is 9.19 mₑ. At the edge's own wavevector, the next band of its spin lies 2.43 eV lower. Among the states within 0.1 eV of the edge, that vertical distance falls to about 2.21 eV. The other spin's edge lies about 2.24 eV lower.", "HSE06 puts the valence top at zone-boundary point k = (0, 1, 0), so the holes' masses may differ from these.", "The gap of these bands, 0.49 eV, is well under HSE06's, 1.77, so their edges may be other states than the real ones, or have other shapes.", "The remaining notes are on the crystal's structure and ground state.", "The ground state's moments on protactinium are the spins alone, without the orbital moments that spin–orbit coupling brings. The real moments on protactinium, and their order, may be quite different, or they may vanish.", "The magnetic order is undecided, since the lowest states are too close to rank with confidence.", "The ground state's band edges weren't searched for again with spin–orbit coupling, so its gap with that may be too wide."]}, "run_times": {"this_property": ["Our DFT code, r²SCAN+rVV10 single point with band energies, 5 runs (11 atoms, 162 k-points, spin-polarised): from 23 s (bands at 258 k-points) to 49 s (bands at 300 k-points) on 16 vCPUs (Intel Xeon), summing to 2.7 min.", "BoltzTraP2, band interpolation and Boltzmann transport (11 atoms, 6 bands, 582 irreducible k-points): 6 s on 4 vCPUs (AMD EPYC).", "Together these used 44 vCPU-minutes."]}}